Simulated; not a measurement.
{"formula": "LuVF6", "space_group": "C2/m", "property": "electric field gradients and quadrupole couplings", "method": {"name": "r²SCAN+U (U = 1 eV on V)", "program": "dft", "known_error": "In our tests on 74 crystals, none a known magnet or with a U, 83 quadrupole couplings lay typically 10% from the measured ones, but small ones can be far off, and in four salts with nearly degenerate d orbitals Fe's Mössbauer splittings were mostly 1.6 to 3 times too large."}, "notes": ["The gradients are for atoms at rest. Vzz is the tensor's principal value of largest size. A coupling is the size of eQVzz/h, for the isotope's tabulated quadrupole moment Q (Stone, IAEA, INDC(NDS)-0833, 2021). A site's number counts its element's sites in the structure's order.", "Spin–orbit coupling is left out, which can move the gradients at and beside Lu. In our tests it moved some heavy elements' by next to nothing, and Bi's in Bi₂Se₃ by over half.", "The gradients are those of the magnetic state, whose order, uneven filling of the orbitals or slight distortion can give a site a gradient or an asymmetry that the structure's symmetry forbids. Where it makes a site's atoms differ, the largest is given. An NQR line leaves out the hyperfine field of that order, which would split it.", "The remaining notes are on the crystal's structure and ground state.", "In our tests on five chlorides and bromides, the gap in r²SCAN with a U was up to 1.5 eV too narrow. We have tested no fluoride, whose gap may be several eV too narrow.", "r²SCAN+U can choose the wrong magnetic order, or give one to a crystal that really has none."], "caution": "The crystal's structure or ground state is in some doubt; see the notes after the results.", "structure": {"cell": {"a": 9.748, "b": 5.762, "c": 5.627, "beta": 125.08}, "sites": [["Lu", "2a", 0, 0, 0], ["V", "2d", 0, 0.5, 0.5], ["F", "4i", 0.262, 0, 0.3347], ["F", "8j", 0.0365, 0.2617, 0.7743]], "relaxed_in": "r²SCAN+U (U = 1 eV on V)", "starting_structure": "a calculated one from the Alexandria database"}, "values": {"sites": {"Lu": {"Vzz_1e21_V_per_m2": 0.69, "asymmetry": 0.09, "isotope": "175Lu", "quadrupole_coupling_size_MHz": 58.1, "highest_NQR_line_MHz": 12.4}, "V": {"Vzz_1e21_V_per_m2": 8.49, "asymmetry": 0.06, "Vzz_axis": "at 55° to its shortest bond (to F)", "isotope": "51V", "quadrupole_coupling_size_MHz": 10.7, "highest_NQR_line_MHz": 2.29}, "F1": {"Vzz_1e21_V_per_m2": 7.83, "asymmetry": 0.29}, "F2": {"Vzz_1e21_V_per_m2": 8.0, "asymmetry": 0.22}}}, "ground_state": {"method": "r²SCAN+U", "program": "dft", "energy_above_hull_meV_per_atom": 39, "magnetic_order": "ferromagnetic", "kind_of_order_is_decided_in_this_method": false}, "notes_on_the_results": {"notes": ["By Löwdin's projections, V's d orbitals hold 3.02 electrons, and dxy + dx²−y² − (dxz + dyz)/2 − dz² is +0.54, with z along the axis of Vzz. These counts move charge from anions to cations, so they compare only between sites with like neighbours, and to about 0.03 electron. A positive imbalance makes Vzz more positive, but uneven p orbitals, which aren't counted, often outweigh it.", "The remaining notes are on the crystal's structure and ground state.", "The magnetic order is undecided, since the lowest states are too close to rank with confidence.", "The gap depends on the order: in r²SCAN+U and on the same k-points, another state, with opposed spins and no net moment, has a gap that is 0.09 eV wider.", "The electrons with a U may settle in several states, and this is the lowest that a search found in this cell."]}, "run_times": {"this_property": ["r²SCAN+U single point with electric field gradients (8 atoms, 300 k-points, spin-polarised): 13 s on 16 vCPUs (Intel Xeon).", "r²SCAN+U single point (8 atoms, 300 k-points, spin-polarised): 19 s on 16 vCPUs (Intel Xeon).", "Together these used 8.5 vCPU-minutes."]}}